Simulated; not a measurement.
{"formula": "C16H30Si2", "space_group": "P-1", "property": "Bader charges", "method": {"name": "r²SCAN+rVV10, with Bader's analysis of the density", "program": "our DFT code", "known_error": "In our tests on over 100 crystals, our DFT code's and VASP's mean charges of an element differed by 0.01 e in the median, and by about 0.3 e at most, in perchlorates, where our DFT code's match a calculation with all the electrons."}, "notes": ["Sites are numbered by element in the order of the structure's list, and are given only where an element's atoms differ by 0.05 e or more.", "A Bader charge is not an oxidation state: in a salt it's usually smaller, and in an alloy it also counts how the atoms share the space.", "Our own script averages the atoms' charges, and gives any maximum of the density on a bond between two like atoms of a non-metal or metalloid to those atoms.", "The remaining notes are on the crystal's structure and ground state.", "In a crystal of molecules, the gap in r²SCAN+rVV10 was typically 35 to 45% narrower than by G₀W₀ in our tests."], "structure": {"cell": {"a": 6.167, "b": 8.835, "c": 8.791, "alpha": 70.16, "beta": 72.19, "gamma": 84.26}, "sites": [["Si", "2i", 0.0531, 0.265, 0.3073], ["C", "2i", 0.0263, 0.2427, 0.1095], ["C", "2i", 0.0568, 0.9209, 0.5056], ["C", "2i", 0.1151, 0.557, 0.6527], ["C", "2i", 0.2337, 0.8994, 0.3855], ["C", "2i", 0.359, 0.2996, 0.2823], ["C", "2i", 0.3774, 0.7981, 0.1449], ["C", "2i", 0.3504, 0.1224, 0.7248], ["C", "2i", 0.4085, 0.8624, 0.2753], ["H", "2i", 0.0243, 0.4464, 0.74], ["H", "2i", 0.1161, 0.3407, -0.001], ["H", "2i", 0.0986, 0.1293, 0.0933], ["H", "2i", 0.1391, 0.5582, 0.524], ["H", "2i", 0.1523, 0.7537, 0.8881], ["H", "2i", 0.1998, 0.8027, 0.1457], ["H", "2i", 0.2833, 0.5534, 0.6708], ["H", "2i", 0.2506, 0.0445, 0.8481], ["H", "2i", 0.2673, 0.2401, 0.7026], ["H", "2i", 0.3729, 0.3391, 0.384], ["H", "2i", 0.3422, 0.0732, 0.6286], ["H", "2i", 0.4329, 0.3935, 0.162], ["H", "2i", 0.4339, 0.6726, 0.1704], ["H", "2i", 0.4616, 0.1913, 0.2842], ["H", "2i", 0.4813, 0.8649, 0.0177]], "relaxed_in": "r²SCAN+rVV10", "starting_structure": "a measured one from the Crystallography Open Database"}, "values": {"mean_charges_e": {"Si": 2.92, "C": -0.4, "H": 0.02}, "charges_of_unlike_sites_e": {"C1": -0.78, "C2": -0.45, "C3": -0.79, "C4": -0.59, "C5": -0.78, "C6": -0.01, "C7": -0.01, "C8": 0.18}, "mean_basin_volumes_Å3": {"Si": 4.6, "C": 12.4, "H": 7.2}}, "ground_state": {"method": "r²SCAN+rVV10", "program": "our DFT code", "energy_above_hull_meV_per_atom": 123, "magnetic_order": "none"}, "notes_on_the_results": {"notes": ["The remaining notes are on the crystal's structure and ground state.", "Its volume ends 9% smaller than in the measured structure from which it began. The calculation leaves out thermal and zero-point expansion."]}, "run_times": {"this_property": ["Our DFT code, r²SCAN+rVV10 single point with Bader charges (48 atoms, 96 k-points): 22 s on 16 vCPUs (AMD EPYC)."]}}